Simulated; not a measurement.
{"formula": "Ir6Sn5B2", "space_group": "P-62m", "property": "Seebeck coefficient against doping and temperature", "of": {"carriers": "holes"}, "method": {"name": "Boltzmann equation at a constant relaxation time, on HSE06's bands with spin–orbit coupling, as our own script fitted them to its levels and r²SCAN's", "program": "The DFT code and BoltzTraP2 26.3.1", "known_error": "In our tests on five undoped semimetals at 300 K, it had the wrong sign in two, and missed the measured coefficients by 8 to 79 μV/K, while it gave another, Fe₂VAl, a false gap of about 1 eV. In later tests with the DFT code on ScAs and WSi₂, whose bands overlap by over 1 eV, it had the right signs, and missed their small coefficients by up to 7 μV/K. Our only test on a doped crystal whose bands overlap by over 0.1 eV in r²SCAN was Cu₃SbSe₄, which is really a semiconductor, and there it missed measured coefficients by up to 370 μV/K."}, "notes": ["Each mass is that of one parabolic band with as many holes and the same conductivity or Seebeck coefficient. Those are of the holes alone, and count the undoped crystal's own among them.", "The values without an axis are for grains of all orientations side by side.", "While one sign of carrier conducts, the coefficient depends on how the relaxation time changes with energy, and not on its length. The second set of values has scattering in proportion to the density of states, which in doped crystals missed measurements by more, nearly always falling short, and sometimes had the wrong sign. Among undoped semimetals it had the measured sign in CoSi, NbP, NbAs, TaAs and ScAs, but on r²SCAN's bands not in Fe₂VAl.", "Doping only moves the Fermi level in the static crystal's bands, which is crude at 10²¹ per cm³. Phonon drag and polarons are left out, and whether the crystal can be so doped or so heated isn't calculated."], "caution": "Some of these results are doubtful; see the notes after them.", "structure": {"cell": {"a": 6.645, "c": 5.611}, "sites": [["Ir", "6i", 0.2536, 0, 0.2456], ["Sn", "2c", "1/3", "2/3", 0], ["Sn", "3g", 0.597, 0, 0.5], ["B", "1a", 0, 0, 0], ["B", "1b", 0, 0, 0.5]], "relaxed_in": "r²SCAN", "starting_structure": "a measured one from the Crystallography Open Database"}, "values": {"net_doping_per_cm3": [1e+18, 1e+19, 1e+20, 1e+21], "seebeck_coefficient_microvolt_per_K": {"300 K": [-1, -1, 0, 8], "600 K": [3, 3, 3, 12], "900 K": [6, 6, 7, 13]}, "seebeck_coefficient_with_scattering_by_density_of_states_microvolt_per_K": {"300 K": [3, 3, 3, -4], "600 K": [0, 0, 0, 0], "900 K": [1, 1, 1, 2]}, "seebeck_coefficient_by_axis_microvolt_per_K": {"a": {"300 K": [-2, -1, -1, 9], "600 K": [2, 2, 3, 10], "900 K": [4, 4, 5, 11]}, "c": {"300 K": [0, 0, 0, 8], "600 K": [3, 4, 4, 14], "900 K": [8, 8, 9, 16]}}, "conductivity_over_relaxation_time_1e18_per_ohm_m_s": {"300 K": [180, 180, 180, 190], "600 K": [190, 190, 190, 200], "900 K": [190, 190, 190, 200]}, "conductivity_over_relaxation_time_by_axis_1e18_per_ohm_m_s": {"a": {"300 K": [150, 150, 150, 150], "600 K": [150, 150, 150, 160], "900 K": [150, 150, 150, 160]}, "c": {"300 K": [260, 260, 260, 270], "600 K": [270, 270, 270, 280], "900 K": [270, 270, 270, 290]}}, "undoped_seebeck_coefficient_microvolt_per_K": {"300 K": -1, "600 K": 3, "900 K": 6}, "undoped_seebeck_coefficient_with_scattering_by_density_of_states_microvolt_per_K": {"300 K": 3, "600 K": 0, "900 K": 1}, "undoped_seebeck_coefficient_by_axis_microvolt_per_K": {"a": {"300 K": -2, "600 K": 2, "900 K": 4}, "c": {"300 K": 0, "600 K": 3, "900 K": 8}}, "undoped_conductivity_over_relaxation_time_1e18_per_ohm_m_s": {"300 K": 180, "600 K": 190, "900 K": 190}, "undoped_conductivity_over_relaxation_time_by_axis_1e18_per_ohm_m_s": {"a": {"300 K": 150, "600 K": 150, "900 K": 150}, "c": {"300 K": 260, "600 K": 270, "900 K": 270}}, "undoped_carriers_of_each_sign_per_cm3": {"300 K": 7.9e+20, "600 K": 8.6e+20, "900 K": 9.6e+20}, "fermi_level_below_the_valence_band_top_eV": {"300 K": [0.51, 0.51, 0.52, 0.61], "600 K": [0.51, 0.51, 0.52, 0.61], "900 K": [0.51, 0.51, 0.52, 0.61]}, "conductivity_mass_in_electron_masses": {"300 K": [0.2, 0.2, 0.2, 0.24], "600 K": [0.21, 0.21, 0.21, 0.25], "900 K": [0.23, 0.23, 0.24, 0.27]}, "seebeck_mass_in_electron_masses": {"300 K": [0.76, 0.76, 0.77, 0.98], "600 K": [0.82, 0.82, 0.83, 0.89], "900 K": [0.83, 0.83, 0.84, 0.84]}, "highest_power_factor_over_relaxation_time_1e10_W_per_m_K2_s": {"300 K": 1.4, "600 K": 2.7, "900 K": 3.7}, "doping_at_that_power_factor_per_cm3": {"300 K": 1e+21, "600 K": 1e+21, "900 K": 1e+21}, "seebeck_coefficient_at_that_power_factor_microvolt_per_K": {"300 K": 8, "600 K": 12, "900 K": 13}, "overlap_of_these_bands_eV": 0.85}, "ground_state": {"method": "r²SCAN", "program": "dft", "energy_above_hull_meV_per_atom": 0, "magnetic_order": "none"}, "notes_on_the_results": {"notes": ["The bands are r²SCAN's, corrected by a fit to HSE06's own levels at 48 k-points. Near the edges the fit misses a point that is left out of it by about 17 meV, on average.", "The bands have an overlap of 0.85 eV, against an overlap of 0.67 eV in r²SCAN with spin–orbit coupling. A narrow gap or an overlap can change much with the method, and these results with it. HSE06 was made self-consistent on a thin k-mesh, which can widen a narrow gap by about 0.05 eV.", "Within 0.3 eV of their top, the valence bands have maxima at K (2 valleys), at a point near k = (0.5, 0, 0.4) (6 valleys, with one spin, 0.16 eV lower) and at a point near k = (0.49, 0, 0.4) (6 valleys, with one spin, 0.23 eV lower). Here k is in the reciprocal axes of the conventional cell. Valleys with a barrier of under 15 meV between them count as one. Where the coupling parts the spins, a valley that is named for a point may lie beside it.", "BoltzTraP2 interpolated the bands from 655 k-points that symmetry leaves distinct, and misses further points in and around the overlap by about 10 meV.", "If the real crystal has a gap, even HSE06 may leave it too narrow or closed, since the structure was relaxed without one, which can move the bonds that set it.", "The undoped crystal's own electrons and holes change the coefficient by 10 μV/K or more up to 10²¹ per cm³ at 300 K, up to 10²¹ at 600 K and up to 10²¹ at 900 K, and the second set's often at heavier doping and lower temperature too. Those values, of which some even have their sign reversed, hang on the overlap, and on giving electrons and holes the same relaxation time.", "The undoped values hang on the overlap, and the coefficient above all on the assumption that electrons and holes have the same relaxation time. At 300 K the two sets disagree even in its sign, so the bands alone don't settle it.", "The highest power factor is sought among the dopings of 10¹⁷ to 10²¹ per cm³ that give the coefficient the carriers' own sign, and leave the Fermi level within 0.5 eV of the overlap. At 300, 600 and 900 K it is still rising at one of those limits. At 300, 600 and 900 K its coefficient is under 100 μV/K in size, so the carriers' own conduction of heat would leave a poor thermoelectric."]}, "run_times": {"this_property": ["r²SCAN+SOC single point with band energies, 12 runs (13 atoms, 392 k-points): from 42 s (bands at 6 k-points) to 1.8 min (bands at 82 k-points) on 16 vCPUs (AMD EPYC), summing to 15 min.", "Gaussian-process model of a hybrid's correction to the bands, 4 runs: 2 to 3 s each on 4 vCPUs, summing to 9 s.", "HSE06+SOC single point with band energies, 6 runs (13 atoms, 3×3×3 k-mesh, light settings): from 3.5 min (bands at 6 k-points) to 9.5 min (bands at 9 k-points) on 32 vCPUs (AMD EPYC), summing to 35 min.", "BoltzTraP2, band interpolation and Boltzmann transport (13 atoms, 22 bands, 655 irreducible k-points): 29 s on 4 vCPUs (Intel Xeon).", "BoltzTraP2, band interpolation and search for valleys (13 atoms, 22 bands, 655 irreducible k-points): 21 s on 4 vCPUs (Intel Xeon).", "Together these used 23 vCPU-hours."]}}